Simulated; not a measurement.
{"title": "H* + H* → H₂(g), at two neighbouring top atoms (N–H and N–H) on H-covered InN(000-1)", "sort": "recombinative desorption", "process": "epitaxy on InN from the vapour, or its doping, pretreatment or contamination", "equation": "H* + H* → H₂(g)", "surface": "H-covered InN(000-1): the face that ends in N. Three top atoms in four bear H. The site is two neighbouring top atoms (N and N), which each bear H. In the equation, * marks a group on the surface.", "series": [{"series": "recombinative desorption, as the crystal changes (reaction: H* + H* → H₂(g); face: (000-1); cover of the other sites: H; site: two neighbouring top atoms)", "what_changes": "the crystal", "here": "InN, at two neighbouring top atoms (N–H and N–H), with one top atom in four uncovered"}, {"series": "recombinative desorption, as the face changes (reaction: H* + H* → H₂(g); crystal: InN; cover of the other sites: H)", "what_changes": "the face", "here": "(000-1), at two neighbouring top atoms (N–H and N–H), with one top atom in four uncovered"}, {"series": "recombinative desorption, as the reaction changes (crystal: InN; face: (000-1); cover of the other sites: H; site: two neighbouring top atoms)", "what_changes": "the reaction", "here": "H* + H* → H₂(g), at two neighbouring top atoms (N–H and N–H), with one top atom in four uncovered"}], "method": {"slab": "The slab has 8 atomic layers, and was built at the bulk's r²SCAN+rVV10 lattice constants. Its lowest two layers are held, as is the underside's ending of H on three dangling bonds in four and NH₃ on the fourth. The top's reconstruction and cover were chosen, and weren't tested against others. For this record DFT relaxed all but the 45 held atoms of the slab's 126 (In₄₈N₅₁H₂₇), in a periodic cell of 12.25 by 12.25 Å at 120° (1.30 nm²) that is 27.5 Å high.", "dft": "Plane-wave PAW DFT in our DFT code, with a cutoff of 510 eV (around which the plane waves fade out), a 2×2 mesh of k-points shifted from Γ by 0.5 and 0.5 of a step, Gaussian smearing of 0.02 eV and a dipole correction. Each gas is one molecule in a box, at the same cutoff. Structures were converged on r²SCAN+rVV10's own forces, to 0.03 eV/Å unless a doubt says otherwise, by our optimiser, in which a learned potential only chooses the next point. Each energy is then a single point with a search for lower electronic states, magnetic ones included. The values in HSE06-D3(BJ), rev-vdW-DF2 and RPBE are such single points on r²SCAN+rVV10's structures, and not those methods' own minima or saddles. RPBE has no dispersion term, so can put a state that dispersion binds, as it does a large adsorbed molecule, far too high.", "search": "Paths were searched with the potential PET-MAD (PET-MAD-S 1.6, learned from r²SCAN without spin), with D3(BJ) added. From 1 choice of reacting atoms it relaxed 95 poses with the bonds half made, tried to climb from 1 of them to saddles, and drove the bonds from 10 other starts, and found 10 paths, repeats included. 3 of the lowest paths were then tried in DFT. The record gives one that runs downhill from the gas if there is one, and otherwise the lowest, preferring those without side reactions. Each saddle has a negative curvature in DFT, and was followed down on both sides. A lower path, or another reaction altogether, may exist.", "zero_point_terms": "They are harmonic, from the vibrations of 9 atoms at and around the reacting bonds, with all the others held. Each is for r²SCAN+rVV10's own states, and needn't suit a method whose value is between others.", "warnings": "The optimiser's points go through the program's interface for dynamics, which can warn of a trajectory's energy whenever the search jumps to an unrelated structure. A real change of electronic state at a given structure shows against its single point, and is then listed as a doubt."}, "known_errors": ["This sort of step missed our check against measurements. Against 6 measured barriers to the desorption of H₂ from Si, Ge and diamond, and of HCl and HBr from Ge, with zero-point terms added and the lowest of our mechanisms for each, r²SCAN+rVV10 was off by 0.33 eV on average (15% of their mean size), and too high in 4. On the same structures the error was 0.34 eV (15%) in HSE06-D3(BJ), 0.43 eV (19%) in rev-vdW-DF2, 0.49 eV (21%) in RPBE. Of 8 differences over 0.3 eV between those cases, r²SCAN+rVV10 had the right sign in 8, and was off by 0.63 eV (39%) on average. Most of the references rest on desorption peaks with an assumed prefactor, and are uncertain by about 15%. The largest misses, on diamond, are each for one mechanism. ", "In 94 random steps of this kind, a second search with two to four times the tries found a path more than 0.1 eV lower, or one with no barrier, in 6, where barriers averaged 1.0 eV. Six slower ones hadn't ended, and neither search can find a mechanism that wasn't among its routes.", "On our structures, mostly of non-metals, VASP's single points repeated 133 of r²SCAN+rVV10's barriers to 0.008 eV on average (1% of their mean size), and 159 reaction energies to 0.012 eV (1%). A finer k-mesh moved such values by under 0.01 eV on average (under 1%), and by 0.17 eV at most.", "Energies are electronic ones, extrapolated to no smearing, with no zero-point, thermal or entropy terms and no spin–orbit coupling. They hold for this slab and coverage, and the slab's size wasn't varied for this case."], "doubts": ["Some of these results are doubtful; see the notes after them."], "reacting_bonds": {"site_and_mechanism": "the two groups join and leave", "bonds_to_form": ["H125–H126"], "bonds_to_break": ["N6–H125", "N3–H126"]}, "outcome": "One saddle was found on the path.", "values": [{"quantity": "barrier", "definition": "The energy of the saddle less that of the surface before the step.", "eV": {"r²SCAN+rVV10": 4.86, "HSE06-D3(BJ)": 5.15, "rev-vdW-DF2": 4.82, "RPBE": 4.78}, "agreement": "The slab's 3 methods with dispersion span 0.33 eV, or 7% of r²SCAN+rVV10's value.", "zero_point_term_to_add_eV": {"r²SCAN+rVV10": -0.36}}, {"quantity": "reverse barrier", "definition": "The energy of the saddle less that of the path's end.", "eV": {"r²SCAN+rVV10": 0.19, "HSE06-D3(BJ)": 0.18, "rev-vdW-DF2": 0.17, "RPBE": 0.26}, "agreement": "The slab's 3 methods with dispersion span 0.02 eV, or 11% of r²SCAN+rVV10's value.", "zero_point_term_to_add_eV": {"r²SCAN+rVV10": -0.05}}, {"quantity": "reaction energy", "definition": "The energy of the products apart less that of the surface before the step. It's negative where the step releases energy. The surface after is the lowest of 2 relaxed forms.", "eV": {"r²SCAN+rVV10": 4.73, "HSE06-D3(BJ)": 5.06, "rev-vdW-DF2": 4.71, "RPBE": 4.49}, "agreement": "The slab's 3 methods with dispersion agree on the sign, and span 0.35 eV, or 7% of r²SCAN+rVV10's value. RPBE, without dispersion, has the same sign as r²SCAN+rVV10.", "zero_point_term_to_add_eV": {"r²SCAN+rVV10": -0.36}}, {"quantity": "reaction energy before anything leaves", "definition": "The energy of the path's end less that of the surface before the step.", "eV": {"r²SCAN+rVV10": 4.67, "HSE06-D3(BJ)": 4.97, "rev-vdW-DF2": 4.65, "RPBE": 4.52}, "agreement": "The slab's 3 methods with dispersion agree on the sign, and span 0.32 eV, or 7% of r²SCAN+rVV10's value. RPBE, without dispersion, has the same sign as r²SCAN+rVV10.", "zero_point_term_to_add_eV": {"r²SCAN+rVV10": -0.32}}, {"quantity": "desorption energy of what leaves", "definition": "The energy of the products apart less that of the path's end. It includes the surface's relaxation afterwards, and no barrier to it was searched for.", "eV": {"r²SCAN+rVV10": 0.06, "HSE06-D3(BJ)": 0.08, "rev-vdW-DF2": 0.06, "RPBE": -0.03}, "agreement": "The slab's 3 methods with dispersion agree on the sign, and span 0.02 eV.", "zero_point_term_to_add_eV": {"r²SCAN+rVV10": -0.04}}], "rate_constants": {"about": "log₁₀ of rates in s⁻¹ over one saddle at one site, by harmonic transition-state theory. Each takes its method's energies, and r²SCAN+rVV10's quantum vibrations of the atoms that the zero-point terms cover, with those under 50 cm⁻¹ raised to that. The spread is that of the methods with dispersion. It isn't the whole error, since tunnelling, other paths, anharmonic motion and the other atoms' entropy are left out. None is given where a barrier is too low for the theory, or from a molecule that the method binds by under 3kT. They haven't been checked against measurements, and aren't rates of growth or etching.", "tables": [{"of": "From the surface before the step over the saddle.", "rates": [{"celsius": 400, "log10_per_second": {"r²SCAN+rVV10": -19.8, "HSE06-D3(BJ)": -21.9, "rev-vdW-DF2": -19.5, "RPBE": -19.2}, "spread_in_decades": 2.4}, {"celsius": 550, "log10_per_second": {"r²SCAN+rVV10": -13.5, "HSE06-D3(BJ)": -15.3, "rev-vdW-DF2": -13.2, "RPBE": -13.0}, "spread_in_decades": 2.1}, {"celsius": 700, "log10_per_second": {"r²SCAN+rVV10": -9.1, "HSE06-D3(BJ)": -10.6, "rev-vdW-DF2": -8.9, "RPBE": -8.7}, "spread_in_decades": 1.7}]}]}, "states": {"about": "All of these are r²SCAN+rVV10's, unless a key names another method. An atom's number is its place in the cell, and a bonded neighbour is any atom within about 1.3 times the sum of the covalent radii, which at a saddle can be a mere contact. Energies count from the surface before the step, with any arriving gas far away. An imaginary wavenumber is from DFT's curvature along a direction that the optimiser's model gave, so its size is a lower limit. Stiff vibrations are the harmonic ones above 1300 cm⁻¹, of the atoms around the reacting bonds alone. Atoms' moments are Hirshfeld's. A slab's gap and edges are those of the whole thin slab at its k-points, surface states and underside included, so they aren't the material's own. Those points omit Γ, so they can overstate even the slab's gap, and serve only to compare states. Where a molecule has no bound empty level, its LUMO is a state of its box. The dipole is the whole cell's, and is positive where its positive end is on top.", "in_order": [{"state": "the surface before the step", "is": "a minimum", "energy_eV": 0.0, "lengths_Å": {"H125–H126": 3.51, "N6–H125": 1.02, "N3–H126": 1.02}, "stiff_vibrations_per_cm": [3434, 3435], "bonded_neighbours_Å": {"N3": "H126 1.02, In17 2.16, In15 2.17, In13 2.17", "N6": "H125 1.02, In17 2.16, In16 2.17, In20 2.17", "H125": "N6 1.02", "H126": "N3 1.02"}, "bader_charges_e": {"N3": -1.41, "N6": -1.41, "H125": 0.34, "H126": 0.34}, "gap_eV": {"r²SCAN+rVV10": 1.37, "HSE06-D3(BJ)": 1.98}, "band_edges_from_the_vacuum_eV": {"r²SCAN+rVV10": {"highest_filled": -4.44, "lowest_empty": -3.08}, "HSE06-D3(BJ)": {"highest_filled": -4.82, "lowest_empty": -2.84}}, "dipole_e_Å": 0.2}, {"state": "the path's start", "is": "a minimum", "energy_eV": 0.0, "lengths_Å": {"H125–H126": 3.51, "N6–H125": 1.02, "N3–H126": 1.02}}, {"state": "the saddle", "is": "a saddle", "energy_eV": 4.86, "lengths_Å": {"H125–H126": 0.86, "N6–H125": 1.37, "N3–H126": 4.2}, "angles_deg": {"N6–H125–H126": 178, "N3–H126–H125": 60}, "imaginary_wavenumber_per_cm": 905, "stiff_vibrations_per_cm": [2203], "bonded_neighbours_Å": {"N3": "In17 2.13, In15 2.14, In13 2.14", "N6": "In17 2.15, In20 2.16, In16 2.16", "H125": "H126 0.86", "H126": "H125 0.86"}, "bader_charges_e": {"N3": -1.16, "N6": -1.22, "H125": 0.17, "H126": -0.09}, "moments_muB": {"cell": 0.0, "N3": 0.78, "N6": -0.52, "H126": -0.28}, "gap_eV": {"r²SCAN+rVV10": 0.73, "HSE06-D3(BJ)": 1.5}, "dipole_e_Å": -0.01}, {"state": "the path's end", "is": "a minimum", "energy_eV": 4.67, "lengths_Å": {"H125–H126": 0.75, "N6–H125": 2.37, "N3–H126": 4.7}, "stiff_vibrations_per_cm": [4325], "bonded_neighbours_Å": {"N3": "In17 2.13, In15 2.14, In13 2.14", "N6": "In17 2.13, In20 2.14, In16 2.14", "H125": "H126 0.75", "H126": "H125 0.75"}, "bader_charges_e": {"N3": -1.16, "N6": -1.16, "H125": 0.01, "H126": -0.02}, "moments_muB": {"cell": 2.0, "N3": 0.77, "N6": 0.75}, "gap_eV": {"r²SCAN+rVV10": 0.65, "HSE06-D3(BJ)": 1.41}, "dipole_e_Å": 0.01}, {"state": "the surface after the step", "is": "a minimum", "bonded_neighbours_Å": {"N3": "In17 2.13, In15 2.14, In13 2.14", "N6": "In17 2.13, In20 2.14, In16 2.14"}, "bader_charges_e": {"N3": -1.16, "N6": -1.16}, "moments_muB": {"cell": 2.0, "N3": 0.77, "N6": 0.77}, "gap_eV": {"r²SCAN+rVV10": 0.66, "HSE06-D3(BJ)": 1.41}, "band_edges_from_the_vacuum_eV": {"r²SCAN+rVV10": {"highest_filled": -4.67, "lowest_empty": -4.02}, "HSE06-D3(BJ)": {"highest_filled": -5.01, "lowest_empty": -3.6}}, "dipole_e_Å": 0.02}, {"state": "the leaving gas", "is": "a molecule of H₂", "lengths_Å": {"H125–H126": 0.74}, "stiff_vibrations_per_cm": [4430], "bonded_neighbours_Å": {"H125": "H126 0.74", "H126": "H125 0.74"}, "bader_charges_e": {"H125": 0.0, "H126": 0.0}, "homo_lumo_gap_eV": {"r²SCAN+rVV10": 10.91, "HSE06-D3(BJ)": 11.49}}]}, "structures": {"about": "Positions in Å of the reacting groups and the atoms that hold them, with the vacuum along +z. The slab is periodic in its plane, so two bonded atoms may be printed a cell apart. The minima and saddles are r²SCAN+rVV10's.", "the path's start": "N3 1.02 1.76 17.67; N6 4.09 3.54 17.67; In13 2.12 0.00 17.04; In15 -1.06 1.84 17.04; In16 5.07 1.70 17.04; In17 2.04 3.54 16.99; In20 5.07 5.38 17.04; H125 4.07 3.54 18.69; H126 1.03 1.78 18.69", "the saddle": "N3 1.01 1.75 17.44; N6 4.10 3.54 17.55; In13 2.14 -0.02 17.05; In15 -1.09 1.84 17.05; In16 5.07 1.67 17.04; In17 2.04 3.56 16.98; In20 5.08 5.40 17.04; H125 4.06 3.54 18.92; H126 4.01 3.52 19.78", "the path's end": "N3 1.01 1.75 17.44; N6 4.11 3.54 17.45; In13 2.14 -0.02 17.05; In15 -1.10 1.84 17.05; In16 5.08 1.67 17.05; In17 2.03 3.56 16.98; In20 5.08 5.41 17.05; H125 4.06 3.57 19.81; H126 4.02 3.57 20.56"}, "notes_on_the_results": {"doubts": ["The total spin changes between the saddle and the path's end. The crossing between the spin states wasn't calculated, and may lie higher or slow the step.", "The program warned of the electronic state or energy of the path's end (changed order)."]}, "run_times": ["relaxations with the learned potential PET-MAD and D3(BJ) (126 atoms): 24 s on 8 vCPUs (Intel Xeon).", "search for the step's paths with the learned potential PET-MAD and D3(BJ) (126 atoms): 1,795 s on 16 vCPUs (AMD EPYC).", "r²SCAN+rVV10 relaxation in our DFT code, with the learned potential PET-MAD choosing the steps, 4 runs (124 to 126 atoms): 94 to 1,107 s each on 16 vCPUs (AMD EPYC, Intel Xeon).", "r²SCAN+rVV10 single point in our DFT code, with a search for lower electronic states, 11 runs (124 to 126 atoms): 150 to 2,961 s each on 16 vCPUs (AMD EPYC, AMD EPYC 9755, Intel Xeon, Intel Xeon 6975P-C).", "r²SCAN+rVV10 search for saddles and their ends in our DFT code, with the learned potential PET-MAD choosing the steps, 2 runs (126 atoms): 1,093 to 19,354 s each on 16 vCPUs (AMD EPYC).", "r²SCAN+rVV10 relaxation of a molecule in our DFT code, with the learned potential PET-MAD choosing the steps (2 atoms): 15 s on 8 vCPUs (AMD EPYC).", "r²SCAN+rVV10 single point of a molecule in our DFT code, with a search for lower electronic states (2 atoms): 17 s on 8 vCPUs (AMD EPYC).", "rev-vdW-DF2 single point of a molecule in our DFT code, with a search for lower electronic states (2 atoms): 19 s on 8 vCPUs (AMD EPYC 9755).", "RPBE single point of a molecule in our DFT code, with a search for lower electronic states (2 atoms): 9 s on 8 vCPUs (Intel Xeon).", "HSE06-D3(BJ) single point of a molecule in our DFT code, with a search for lower electronic states (2 atoms): 15 s on 8 vCPUs (Intel Xeon).", "rev-vdW-DF2 single point in our DFT code, with a search for lower electronic states (126 atoms): 90 s on 16 vCPUs (AMD EPYC).", "RPBE single point in our DFT code, with a search for lower electronic states (126 atoms): 94 s on 16 vCPUs (AMD EPYC).", "HSE06-D3(BJ) single point in our DFT code, with a search for lower electronic states (126 atoms): 34 s on one H100.", "rev-vdW-DF2 single points on 3 structures in our DFT code, with a search for lower electronic states (126 atoms): 2,534 s on 16 vCPUs (Intel Xeon).", "RPBE single points on 3 structures in our DFT code, with a search for lower electronic states (126 atoms): 773 s on 16 vCPUs (AMD EPYC).", "HSE06-D3(BJ) single points on 3 structures in our DFT code, with a search for lower electronic states (126 atoms): 88 s on one H100.", "r²SCAN+rVV10 force constants by finite differences in our DFT code, 4 runs (124 to 126 atoms): 2,399 to 5,598 s each on 16 vCPUs (Intel Xeon).", "r²SCAN+rVV10 force constants by finite differences in our DFT code (2 atoms): 38 s on 8 vCPUs (Intel Xeon)."]}